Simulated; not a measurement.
{"material": "amorphous SiO₂/largely crystalline HfO₂ with an oxide layer of 75% B and 25% Li", "family": "dipole layers between amorphous silica and largely crystalline hafnia", "design": {"dopant": "Li", "codopant": "B", "share": 75}, "added_cations_1e14_per_cm2": {"B": 5.44, "Li": 1.81}, "method": "Learned potentials made this structure. NEP89 quenched the two films, and PET-MAD relaxed them, and then, with every mass set to 25 u, melted the middle of the stack at 5000 K, held it at 3200 K for 4.5 ps, cooled it to 1400 K in 9 ps and then to 100 K, and relaxed it. r²SCAN at 500 eV (PAW, Γ point, dipole correction) then relaxed it for up to 12 steps, towards 0.12 eV/Å. Atoms tagged 0 stayed where the potentials put them, and those tagged 2 moved as one body. The undoped stacks' and crystalline oxides' values were calculated beforehand in the DFT code, with the same PAW files. A threshold shift is the vacuum step of a blank, which is the same stack with a layer of HfO₂, less this stack's.", "check_against_measurements": "This method missed its check: for six elements, differences between mean shifts were 0.32 V off, where 0.25 was allowed and predicting no change gives 0.44. That supports a large change's direction, and not its size. The other quantities are unchecked. No measured shift was compared for B. No measured shift was compared for Li.", "limits": "There is no silicon channel, gate metal or fixed charge, and the layer was put at the interface by hand. The potentials have no explicit long-range electrostatics. PET-MAD's energies favour large dipoles more than r²SCAN's do, so it probably exaggerates differences between layers. The slab's free faces can set its gap. The melt's height is fixed by an assumed volume for each oxide, which the added thickness mostly repeats.", "note": "This is one small glass. Its step scatters from glass to glass by 0.6 to 1.2 V, depending on the layer, so only the mean of many is a prediction. A state's shares are as the DFT code divides it among the atoms, and another division would give other shares.", "zero_of_the_shifts": "The blank only adds HfO₂ to HfO₂, which should shift nothing, yet its vacuum step lies 0.26 ± 0.05 V from that of the stack with no layer, for an unknown cause. So the zero of these shifts is unsure by about that much, and those from the blank were mostly more negative than the measured ones.", "threshold_shift_of_all_cells_V": {"mean": -0.619, "standard_error": 0.096, "cells": 128, "mean_from_the_stack_with_no_layer": -0.355}, "r2SCAN": {"vacuum_step_hafnia_less_silica_eV": -0.659, "slab_gap_eV": 4.121, "highest_filled_state_shares": {"O": 0.95, "Si": 0.0, "Hf": 0.05, "B": 0.0, "Li": 0.0}, "lowest_empty_state_shares": {"O": 0.4, "Si": 0.0, "Hf": 0.6, "B": 0.0, "Li": 0.0}, "threshold_shift_V": -1.17, "largest_force_left_eV_per_angstrom": 0.088, "dopants": {"B": {"effective_coordination_number": 2.95, "oxygen_bond_angstrom": 1.37, "share_of_its_oxygens_on_Si": 0.19, "share_of_its_oxygens_on_Hf": 0.75}, "Li": {"effective_coordination_number": 3.47, "oxygen_bond_angstrom": 2.001, "share_of_its_oxygens_on_Si": 0.57, "share_of_its_oxygens_on_Hf": 0.71}}, "Si_O_Si_bridges": 44, "oxygens_on_one_Si": 8, "O_O_bonds": 0}, "structure_from_the_learned_potentials": {"cell_angstrom": [10.5, 10.5, 28.0], "elements": "O O Si O O Si O O O O Si Si O Si O O Si Si Si O Si O O O Si Si O O O O Si Si O O O O Si O O O O O Si O Si Si O Si O O O O Si O O O O O O O O Si O Si Si Si O O Si O O O O O Hf O O O O O O Hf Hf Hf Hf O Hf Hf O O O O O O O Hf O Hf O O O O O O Hf O Hf Hf O O Hf O Hf O O O O O Hf Hf Hf O O Hf O O O Hf O O O Hf Hf O O Hf O O O O Hf Hf O O B O O O O B O O B O B O O Li B Li B O", "tags": "100111001101111001110010100101000110100000010100001100010110011111110101211221212111122111112222212112211222112221221111111122221112212212112222111111111111111111", "positions_angstrom": [[9.181, 3.284, 11.93], [4.109, 6.675, 7.298], [1.584, 4.051, 7.821], [6.715, 7.944, 12.84], [8.184, 3.66, 9.351], [2.289, 3.183, 10.56], [2.352, 7.379, 5.544], [8.678, 5.124, 7.438], [3.273, 2.152, 9.803], [9.564, 0.925, 10.706], [1.629, 8.667, 6.265], [9.091, 4.907, 12.112], [8.63, 9.176, 12.059], [1.403, 9.027, 9.402], [6.459, 10.152, 12.094], [1.655, 8.47, 7.891], [7.398, 9.168, 8.354], [2.624, 8.312, 12.097], [9.162, 9.863, 10.667], [3.375, 3.875, 11.567], [3.836, 0.393, 6.123], [2.869, 3.189, 7.353], [2.548, 6.696, 12.585], [0.127, 3.354, 7.657], [1.186, 5.881, 13.222], [7.943, 5.652, 6.074], [7.91, 9.407, 5.254], [10.377, 9.05, 9.951], [6.96, 10.434, 7.434], [2.25, 8.21, 10.524], [5.672, 6.67, 7.717], [6.789, 10.482, 5.813], [5.194, 10.15, 5.573], [1.999, 0.026, 9.387], [3.985, 9.217, 12.275], [5.534, 3.272, 6.479], [1.291, 8.394, 14.625], [0.074, 8.82, 5.777], [6.182, 8.06, 8.413], [6.534, 6.389, 6.386], [7.602, 4.289, 5.201], [2.514, 9.981, 5.871], [3.943, 3.288, 6.123], [4.621, 10.427, 10.1], [9.007, 8.393, 5.98], [4.922, 10.449, 11.695], [3.984, 0.674, 7.728], [2.973, 6.073, 6.292], [8.116, 2.613, 7.104], [3.692, 1.853, 5.369], [1.102, 2.463, 11.38], [1.731, 4.222, 9.446], [9.042, 3.619, 7.952], [3.614, 4.779, 5.469], [7.008, 1.477, 5.168], [7.874, 5.426, 11.077], [8.846, 6.849, 5.427], [0.09, 5.603, 12.01], [0.527, 6.94, 14.31], [8.65, 8.45, 7.578], [5.913, 5.393, 8.685], [3.472, 0.674, 9.235], [8.268, 9.498, 15.251], [10.122, 1.947, 11.855], [4.818, 3.153, 11.95], [6.944, 4.596, 9.925], [8.719, 5.082, 13.679], [5.906, 3.665, 10.806], [7.038, 2.917, 5.938], [7.832, 9.703, 9.766], [1.665, 5.462, 7.043], [4.709, 1.526, 12.14], [0.402, 6.148, 22.825], [5.384, 4.38, 17.563], [10.337, 4.377, 18.386], [8.042, 7.889, 20.816], [5.321, 0.894, 21.011], [1.573, 8.993, 13.109], [8.086, 2.637, 22.771], [1.195, 2.777, 17.927], [0.396, 2.648, 22.83], [4.968, 2.095, 17.505], [8.519, 7.855, 18.71], [8.664, 5.534, 15.667], [5.08, 4.539, 15.335], [0.394, 9.65, 22.832], [6.794, 4.388, 22.398], [3.325, 4.577, 18.436], [4.076, 9.483, 19.145], [2.699, 8.046, 15.363], [1.87, 10.224, 18.432], [9.578, 6.197, 19.214], [8.042, 4.386, 20.813], [8.086, 9.634, 22.777], [5.321, 4.393, 21.008], [1.544, 7.899, 22.402], [0.071, 0.896, 21.014], [0.439, 1.056, 18.579], [2.792, 7.905, 20.816], [9.518, 2.558, 19.249], [6.869, 6.59, 18.73], [8.042, 0.885, 20.818], [5.321, 7.896, 21.01], [6.676, 2.389, 18.816], [9.719, 0.564, 15.099], [0.069, 7.898, 21.016], [4.206, 2.644, 21.297], [6.792, 7.889, 22.401], [7.016, 4.591, 15.473], [7.437, 7.238, 14.98], [1.542, 0.898, 22.406], [8.091, 6.133, 22.771], [9.457, 2.643, 21.3], [9.395, 9.729, 19.19], [5.645, 2.642, 22.825], [2.837, 9.65, 22.776], [1.56, 5.327, 18.211], [6.678, 0.845, 16.847], [6.908, 4.462, 18.863], [5.258, 7.904, 18.577], [1.522, 3.504, 15.755], [10.389, 4.59, 16.273], [5.661, 2.413, 15.555], [7.819, 0.648, 18.558], [2.792, 4.396, 20.812], [2.842, 6.148, 22.766], [2.84, 2.651, 22.774], [9.459, 6.142, 21.299], [0.417, 9.452, 15.393], [7.928, 1.766, 14.971], [4.582, 7.817, 16.773], [9.455, 9.645, 21.303], [6.791, 0.888, 22.403], [6.922, 9.246, 18.536], [5.648, 6.142, 22.822], [4.209, 6.145, 21.294], [4.24, 6.206, 19.187], [0.071, 4.393, 21.014], [8.378, 4.571, 17.621], [3.977, 2.803, 19.167], [1.547, 4.396, 22.4], [4.205, 9.646, 21.301], [5.644, 9.641, 22.829], [2.792, 0.902, 20.819], [8.196, 8.255, 15.613], [0.778, 1.821, 15.406], [10.02, 1.116, 13.204], [1.654, 4.541, 13.982], [5.107, 3.867, 13.366], [3.223, 10.248, 18.321], [3.559, 5.86, 15.954], [8.852, 7.544, 16.67], [6.468, 7.17, 13.932], [9.426, 0.843, 17.262], [3.598, 7.227, 16.006], [5.436, 6.341, 14.072], [3.841, 0.52, 17.4], [4.149, 5.635, 12.784], [6.825, 1.652, 15.718], [7.578, 3.369, 13.961], [7.285, 9.088, 12.368], [3.445, 3.385, 16.476]]}, "structure_after_r2SCAN": {"cell_angstrom": [10.5, 10.5, 28.0], "elements": "O O Si O O Si O O O O Si Si O Si O O Si Si Si O Si O O O Si Si O O O O Si Si O O O O Si O O O O O Si O Si Si O Si O O O O Si O O O O O O O O Si O Si Si Si O O Si O O O O O Hf O O O O O O Hf Hf Hf Hf O Hf Hf O O O O O O O Hf O Hf O O O O O O Hf O Hf Hf O O Hf O Hf O O O O O Hf Hf Hf O O Hf O O O Hf O O O Hf Hf O O Hf O O O O Hf Hf O O B O O O O B O O B O B O O Li B Li B O", "tags": "100111001101111001110010100101000110100000010100001100010110011111110101211221212111122111112222212112211222112221221111111122221112212212112222111111111111111111", "positions_angstrom": [[9.303, 3.584, 11.76], [4.109, 6.675, 7.298], [1.584, 4.051, 7.821], [6.638, 8.225, 12.559], [8.169, 3.668, 9.333], [2.304, 3.308, 10.537], [2.352, 7.379, 5.544], [8.678, 5.124, 7.438], [3.285, 2.286, 9.769], [9.561, 1.135, 10.565], [1.629, 8.667, 6.265], [9.121, 5.188, 11.969], [8.636, 9.458, 12.025], [1.418, 9.168, 9.354], [6.474, 10.495, 12.058], [1.655, 8.47, 7.891], [7.398, 9.168, 8.354], [2.612, 8.654, 12.081], [9.189, 10.058, 10.605], [3.372, 4.091, 11.48], [3.836, 0.393, 6.123], [2.869, 3.189, 7.353], [2.519, 7.054, 12.569], [0.127, 3.354, 7.657], [1.126, 6.27, 13.13], [7.943, 5.652, 6.074], [7.91, 9.407, 5.254], [10.403, 9.21, 9.927], [6.96, 10.434, 7.434], [2.344, 8.477, 10.49], [5.672, 6.67, 7.717], [6.789, 10.482, 5.813], [5.194, 10.15, 5.573], [1.959, 0.187, 9.264], [3.966, 9.538, 12.356], [5.534, 3.272, 6.479], [1.124, 8.824, 14.481], [0.074, 8.82, 5.777], [6.182, 8.06, 8.413], [6.534, 6.389, 6.386], [7.602, 4.289, 5.201], [2.514, 9.981, 5.871], [3.943, 3.288, 6.123], [4.59, 10.609, 10.142], [9.007, 8.393, 5.98], [4.909, 10.737, 11.729], [3.984, 0.674, 7.728], [2.973, 6.073, 6.292], [8.116, 2.613, 7.104], [3.692, 1.853, 5.369], [1.157, 2.554, 11.367], [1.702, 4.311, 9.422], [9.042, 3.619, 7.952], [3.614, 4.779, 5.469], [7.008, 1.477, 5.168], [7.899, 5.616, 10.899], [8.846, 6.849, 5.427], [0.085, 5.957, 11.881], [0.404, 7.341, 14.17], [8.65, 8.45, 7.578], [5.913, 5.393, 8.685], [3.456, 0.799, 9.219], [8.022, 10.004, 15.071], [10.105, 2.171, 11.724], [4.817, 3.413, 11.92], [6.971, 4.668, 9.874], [8.666, 5.414, 13.498], [5.947, 3.769, 10.78], [7.038, 2.917, 5.938], [7.855, 9.77, 9.733], [1.665, 5.462, 7.043], [4.664, 1.8, 12.181], [0.296, 6.853, 22.609], [5.324, 5.019, 17.328], [10.213, 5.016, 18.183], [7.936, 8.594, 20.6], [5.216, 1.599, 20.796], [1.464, 9.368, 12.956], [7.981, 3.343, 22.555], [1.061, 3.362, 17.732], [0.291, 3.353, 22.614], [4.85, 2.743, 17.346], [8.428, 8.517, 18.492], [8.571, 6.041, 15.462], [4.966, 5.101, 15.184], [0.289, 10.356, 22.616], [6.688, 5.094, 22.182], [3.24, 5.322, 18.132], [3.967, 10.174, 18.931], [2.527, 8.537, 15.249], [1.74, 10.845, 18.21], [9.477, 6.874, 18.995], [7.936, 5.092, 20.597], [7.98, 10.34, 22.561], [5.215, 5.099, 20.792], [1.438, 8.604, 22.186], [-0.034, 1.601, 20.798], [0.303, 1.651, 18.423], [2.686, 8.61, 20.6], [9.394, 3.214, 19.033], [6.768, 7.279, 18.532], [7.936, 1.591, 20.602], [5.215, 8.602, 20.794], [6.566, 3.074, 18.643], [9.538, 1.012, 14.973], [-0.036, 8.604, 20.8], [4.1, 3.35, 21.081], [6.687, 8.595, 22.185], [6.907, 5.143, 15.263], [7.298, 7.708, 14.75], [1.436, 1.604, 22.19], [7.985, 6.838, 22.555], [9.352, 3.348, 21.084], [9.317, 10.417, 18.988], [5.539, 3.347, 22.609], [2.732, 10.355, 22.56], [1.427, 5.949, 17.98], [6.552, 1.463, 16.698], [6.773, 5.152, 18.682], [5.171, 8.61, 18.381], [1.378, 3.9, 15.645], [10.26, 5.062, 16.076], [5.542, 2.999, 15.385], [7.704, 1.338, 18.379], [2.687, 5.102, 20.596], [2.737, 6.854, 22.55], [2.734, 3.357, 22.558], [9.354, 6.848, 21.083], [0.195, 9.856, 15.217], [7.78, 2.284, 14.767], [4.488, 8.524, 16.575], [9.35, 10.351, 21.087], [6.685, 1.594, 22.187], [6.84, 9.921, 18.364], [5.543, 6.848, 22.606], [4.104, 6.851, 21.078], [4.16, 6.906, 18.961], [-0.034, 5.099, 20.798], [8.248, 5.246, 17.441], [3.881, 3.551, 18.946], [1.441, 5.102, 22.184], [4.099, 10.351, 21.085], [5.538, 10.347, 22.613], [2.686, 1.608, 20.603], [8.008, 8.75, 15.412], [0.645, 2.232, 15.234], [9.889, 1.372, 13.068], [1.612, 4.949, 13.891], [5.12, 4.311, 13.215], [3.091, 10.904, 18.105], [3.504, 6.46, 16.003], [8.688, 8.079, 16.458], [6.329, 7.585, 13.716], [9.29, 1.468, 17.071], [3.494, 7.833, 15.918], [5.249, 6.823, 13.901], [3.693, 1.199, 17.2], [4.134, 5.971, 12.514], [6.69, 2.222, 15.54], [7.344, 3.905, 13.824], [7.276, 9.397, 12.244], [3.343, 3.972, 16.286]]}, "run_times": ["melt and quench of 2 cells with the learned potential PET-MAD, 64 runs (162 atoms): 2,270 to 5,914 s each on 4 vCPUs (AMD EPYC, Intel Xeon).", "r²SCAN relaxation, 128 runs (162 atoms): 100 to 643 s each on 16 vCPUs (AMD EPYC, Intel Xeon).", "HSE06 single point, 4 runs (162 atoms): 391 to 588 s each on 16 vCPUs (AMD EPYC)."]}